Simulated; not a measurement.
{"formula": "La5Ru3Ga2", "space_group": "I2_13", "property": "plasma frequency and Fermi velocity", "method": {"name": "r²SCAN", "program": "The DFT code and BoltzTraP2 26.3.1", "known_error": "In our tests on 28 metals, its plasma frequencies missed the measured ones by 13% in the median and were mostly too high, most of all in the magnets Fe and FeSn, at 1.7 and 2.6 times the measured."}, "notes": ["BoltzTraP2 interpolated the bands from 176 irreducible k-points. The sums over the Fermi surface are at 300 K, without spin–orbit coupling. The plasma frequency is Drude's, unscreened. All electrons are taken to have one mean free path λ, which isn't calculated. Correlations that make electrons heavier are left out."], "structure": {"cell": {"a": 9.902}, "sites": [["La", "8a", 0.1069, 0.1069, 0.1069], ["La", "12b", 0.442, 0, 0.25], ["Ru", "12b", 0.8684, 0, 0.25], ["Ga", "8a", 0.2928, 0.2928, 0.2928]], "relaxed_in": "r²SCAN", "starting_structure": "a calculated one from the Open Quantum Materials Database"}, "values": {"plasma_frequency_eV": 1.95, "rms_fermi_velocity_1e5_m_per_s": 2.24, "resistivity_times_mean_free_path_1e-16_ohm_m2": 30.6}, "ground_state": {"method": "r²SCAN", "program": "dft", "energy_above_hull_meV_per_atom": 0, "magnetic_order": "none"}, "run_times": {"this_property": ["r²SCAN single point with band energies, 7 runs (20 atoms, 5×5×5 k-mesh): from 18 s (bands at 18 k-points) to 2.2 min (bands at 320 k-points) on 16 vCPUs (AMD EPYC), summing to 8.5 min.", "BoltzTraP2, band interpolation and Boltzmann transport, 4 runs (20 atoms): from 2 s (9 bands, 18 irreducible k-points) to 3 s (10 bands, 176 irreducible k-points) on 4 vCPUs (AMD EPYC), summing to 10 s.", "Together these used 2.3 vCPU-hours."]}}